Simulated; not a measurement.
{"material": "amorphous Hf₀.₉Nd₀.₁O₁.₉₅ on 4H-SiC", "family": "amorphous insulators on GaN and silicon carbide", "design": {"channel": "4H-SiC", "host": "Hf", "guest": "Nd", "share": 0.1, "nitrogen": 0}, "what": "one periodic stack of amorphous Hf₀.₉Nd₀.₁O₁.₉₅ and 4H-SiC(0001), with two interfaces", "formula": "Hf32Nd4C120H24O82Si120", "method": "Quenched from the melt with the learned potential PET-MAD, and partly relaxed in r²SCAN (our DFT code) with the channel's inner planes held. The barriers use this stack's line-up, HSE06 edges for the channel, and dielectric-dependent PBE0 edges for the vibrating glass. The channel is two mirrored halves, whose backs are capped with hydrogen and face each other across a gap.", "check_against_measurements": {"summary": "Barriers for holes were compared with 18 photoemission values from three groups, mostly of simple oxides on GaN. A change of insulator within one group's values was 0.63 eV off, against 1.03 eV for predicting no change, but among the metal oxides alone it was hardly better than predicting no change. Barriers for electrons failed the same check (1.6 eV off, no better than no change), and oxynitrides, the interface's own dipole and the other properties are unchecked.", "properties": {"barrier for holes": {"bar": "missed, with an error in a change of 0.63 eV, where 0.5 was allowed and predicting no change gives 1.03", "least_change_taken_as_resolved": "0.65 eV"}}, "failed": {"barrier for electrons": "an error in a change of 1.63 eV, against a bar of 0.50 and 1.60 for predicting no change"}}, "known_limit": "Against 12 measured cases on GaN and SiC, ten of this method's conduction edges were within about 0.8 eV, as often high as low. MgO's was about 3 eV too low, and that of an oxide of Al and Ti 1.5 eV too high. So a change in the barrier for electrons between insulators was no better than predicting none. Where our DFT code holds a lanthanide's 4f shell in the core, it uses pslibrary's PAW files with an added f projector. That projector was set by agreement with VASP, so a repeat in VASP isn't wholly independent.", "caveats": ["The learned potential treated Nd as La. DFT has Nd with its 4f shell in the core, so the edges leave out any 4f levels.", "By our own rule, a cell is partly crystallised if its cations' strongest Bragg peak is over half a perfect crystal's. Glassy ones have 0.15 to 0.4 of it, and some lie between.", "The hybrid's gaps of these glasses can miss those of real films by about 2 eV either way. Silica's is 9.9 eV against a measured 8.9 (Afanas'ev and Stesmans, 2000), and MgO's barriers on GaN are 2.3 eV for holes and 0.1 for electrons, against a measured 1.2 and 2.8 (Supardan and colleagues, 2019)."], "against_photoemission": "This very pair wasn't compared. In the check's HfO₂ on 4H-SiC, the insulator's conduction edge over the channel's valence edge is 0.23 eV above one group's measured value, and the barrier for holes is 0.57 eV above one group's measured value. This design may miss by another amount.", "quench_ps": 13.8, "partly_crystallised": false, "strongest_bragg_peak_of_the_cations": 0.266, "barriers_ev": {"electrons": 0.651, "holes": 2.336}, "r2scan_gap_at_one_k_point_ev": 2.55, "largest_force_left_ev_angstrom": 0.805, "structure_from_learned_potential": {"lattice_angstrom": [[9.228, 5.328, 0.0], [-9.228, 5.328, 0.0], [0.0, 0.0, 46.043]], "sites_fractional": [["Si", 0.9954, 0.4919, 0.5973], ["Si", 0.1708, 0.8375, 0.5977], ["Si", 0.0044, 0.0002, 0.595], ["Si", 0.1651, 0.3304, 0.5954], ["Si", 0.3322, 0.6623, 0.5952], ["Si", 0.3365, 0.168, 0.5955], ["Si", 0.5049, 0.5007, 0.5953], ["Si", 0.6666, 0.831, 0.596], ["Si", 0.4998, 0.9951, 0.5949], ["Si", 0.6676, 0.3333, 0.5945], ["Si", 0.8395, 0.6703, 0.5936], ["Si", 0.8333, 0.1603, 0.5951], ["C", 0.1637, 0.6643, 0.5841], ["C", 0.3359, 0.0004, 0.5819], ["C", 0.17, 0.1669, 0.5815], ["C", 0.3351, 0.4976, 0.582], ["C", 0.5002, 0.8305, 0.5814], ["C", 0.5017, 0.3333, 0.5815], ["C", 0.6691, 0.6673, 0.5815], ["C", 0.8339, 0.9959, 0.5817], ["C", 0.6667, 0.1644, 0.5822], ["C", 0.8346, 0.499, 0.5814], ["C", 0.0063, 0.8352, 0.5815], ["C", 0.9985, 0.3297, 0.5817], ["Si", 0.1654, 0.6662, 0.5417], ["Si", 0.3334, 0.9998, 0.5408], ["Si", 0.1673, 0.1668, 0.5406], ["Si", 0.3337, 0.4995, 0.5408], ["Si", 0.5001, 0.8329, 0.5406], ["Si", 0.5, 0.3333, 0.5405], ["Si", 0.6668, 0.667, 0.5405], ["Si", 0.8333, 0.9991, 0.5407], ["Si", 0.6665, 0.1663, 0.5407], ["Si", 0.8338, 0.4997, 0.5405], ["Si", 0.0018, 0.8339, 0.5406], ["Si", 0.9997, 0.3329, 0.5408], ["C", 0.1667, 0.5, 0.527], ["C", 0.3333, 0.8333, 0.527], ["C", 0.1667, 1.0, 0.527], ["C", 0.3333, 0.3333, 0.527], ["C", 0.5, 0.6667, 0.527], ["C", 0.5, 0.1667, 0.527], ["C", 0.6667, 0.5, 0.527], ["C", 0.8333, 0.8333, 0.527], ["C", 0.6667, 1.0, 0.527], ["C", 0.8333, 0.3333, 0.527], ["C", 0.0, 0.6667, 0.527], ["C", 0.0, 0.1667, 0.527], ["Si", 0.1667, 0.5, 0.4858], ["Si", 0.3333, 0.8333, 0.4858], ["Si", 0.1667, 1.0, 0.4858], ["Si", 0.3333, 0.3333, 0.4858], ["Si", 0.5, 0.6667, 0.4858], ["Si", 0.5, 0.1667, 0.4858], ["Si", 0.6667, 0.5, 0.4858], ["Si", 0.8333, 0.8333, 0.4858], ["Si", 0.6667, 1.0, 0.4858], ["Si", 0.8333, 0.3333, 0.4858], ["Si", 0.0, 0.6667, 0.4858], ["Si", 0.0, 0.1667, 0.4858], ["C", 0.1667, 0.6667, 0.4721], ["C", 0.3333, 0.0, 0.4721], ["C", 0.1667, 0.1667, 0.4721], ["C", 0.3333, 0.5, 0.4721], ["C", 0.5, 0.8333, 0.4721], ["C", 0.5, 0.3333, 0.4721], ["C", 0.6667, 0.6667, 0.4721], ["C", 0.8333, 0.0, 0.4721], ["C", 0.6667, 0.1667, 0.4721], ["C", 0.8333, 0.5, 0.4721], ["C", 0.0, 0.8333, 0.4721], ["C", 0.0, 0.3333, 0.4721], ["Si", 0.1667, 0.6667, 0.4311], ["Si", 0.3333, 0.0, 0.4311], ["Si", 0.1667, 0.1667, 0.4311], ["Si", 0.3333, 0.5, 0.4311], ["Si", 0.5, 0.8333, 0.4311], ["Si", 0.5, 0.3333, 0.4311], ["Si", 0.6667, 0.6667, 0.4311], ["Si", 0.8333, 0.0, 0.4311], ["Si", 0.6667, 0.1667, 0.4311], ["Si", 0.8333, 0.5, 0.4311], ["Si", 0.0, 0.8333, 0.4311], ["Si", 0.0, 0.3333, 0.4311], ["C", 1.0, 0.5, 0.4176], ["C", 0.1667, 0.8333, 0.4176], ["C", 0.0, 0.0, 0.4176], ["C", 0.1667, 0.3333, 0.4176], ["C", 0.3333, 0.6667, 0.4176], ["C", 0.3333, 0.1667, 0.4176], ["C", 0.5, 0.5, 0.4176], ["C", 0.6667, 0.8333, 0.4176], ["C", 0.5, 1.0, 0.4176], ["C", 0.6667, 0.3333, 0.4176], ["C", 0.8333, 0.6667, 0.4176], ["C", 0.8333, 0.1667, 0.4176], ["Si", 1.0, 0.5, 0.3765], ["Si", 0.1667, 0.8333, 0.3765], ["Si", 0.0, 0.0, 0.3765], ["Si", 0.1667, 0.3333, 0.3765], ["Si", 0.3333, 0.6667, 0.3765], ["Si", 0.3333, 0.1667, 0.3765], ["Si", 0.5, 0.5, 0.3765], ["Si", 0.6667, 0.8333, 0.3765], ["Si", 0.5, 1.0, 0.3765], ["Si", 0.6667, 0.3333, 0.3765], ["Si", 0.8333, 0.6667, 0.3765], ["Si", 0.8333, 0.1667, 0.3765], ["C", 0.1667, 0.6667, 0.3628], ["C", 0.3333, 0.0, 0.3628], ["C", 0.1667, 0.1667, 0.3628], ["C", 0.3333, 0.5, 0.3628], ["C", 0.5, 0.8333, 0.3628], ["C", 0.5, 0.3333, 0.3628], ["C", 0.6667, 0.6667, 0.3628], ["C", 0.8333, 0.0, 0.3628], ["C", 0.6667, 0.1667, 0.3628], ["C", 0.8333, 0.5, 0.3628], ["C", 0.0, 0.8333, 0.3628], ["C", 0.0, 0.3333, 0.3628], ["H", 0.1667, 0.6667, 0.3395], ["H", 0.3333, 0.0, 0.3395], ["H", 0.1667, 0.1667, 0.3395], ["H", 0.3333, 0.5, 0.3395], ["H", 0.5, 0.8333, 0.3395], ["H", 0.5, 0.3333, 0.3395], ["H", 0.6667, 0.6667, 0.3395], ["H", 0.8333, 0.0, 0.3395], ["H", 0.6667, 0.1667, 0.3395], ["H", 0.8333, 0.5, 0.3395], ["H", 0.0, 0.8333, 0.3395], ["H", 0.0, 0.3333, 0.3395], ["Si", 0.0012, 0.5067, 0.0009], ["Si", 0.1674, 0.8414, 0.0024], ["Si", 0.9986, 0.0011, 0.0009], ["Si", 0.1655, 0.3387, 0.0], ["Si", 0.333, 0.6667, 0.9997], ["Si", 0.333, 0.1699, 0.9994], ["Si", 0.4978, 0.5017, 0.999], ["Si", 0.6647, 0.8379, 0.9987], ["Si", 0.4978, 0.0036, 0.9991], ["Si", 0.6668, 0.3403, 0.9994], ["Si", 0.8393, 0.6713, 0.9993], ["Si", 0.8348, 0.1732, 0.9998], ["C", 0.1688, 0.6714, 0.0136], ["C", 0.3355, 0.006, 0.0142], ["C", 0.1662, 0.1708, 0.0128], ["C", 0.3336, 0.5021, 0.0137], ["C", 0.4988, 0.8361, 0.0128], ["C", 0.4989, 0.3368, 0.0134], ["C", 0.6681, 0.6701, 0.0116], ["C", 0.831, 0.0033, 0.0132], ["C", 0.6654, 0.1704, 0.0124], ["C", 0.8345, 0.5043, 0.0137], ["C", 0.9988, 0.8357, 0.0152], ["C", 0.0008, 0.3391, 0.014], ["Si", 0.1671, 0.6672, 0.0548], ["Si", 0.3343, 0.0015, 0.0549], ["Si", 0.1668, 0.1676, 0.0543], ["Si", 0.3335, 0.5002, 0.0546], ["Si", 0.5, 0.8339, 0.0543], ["Si", 0.4997, 0.3339, 0.0544], ["Si", 0.6671, 0.6674, 0.0539], ["Si", 0.8324, 0.0003, 0.0544], ["Si", 0.6662, 0.1672, 0.0541], ["Si", 0.8335, 0.5008, 0.0547], ["Si", 0.9992, 0.8333, 0.0553], ["Si", 0.0002, 0.3343, 0.0548], ["C", 0.1667, 0.5, 0.0682], ["C", 0.3333, 0.8333, 0.0682], ["C", 0.1667, 1.0, 0.0682], ["C", 0.3333, 0.3333, 0.0682], ["C", 0.5, 0.6667, 0.0682], ["C", 0.5, 0.1667, 0.0682], ["C", 0.6667, 0.5, 0.0682], ["C", 0.8333, 0.8333, 0.0682], ["C", 0.6667, 1.0, 0.0682], ["C", 0.8333, 0.3333, 0.0682], ["C", 0.0, 0.6667, 0.0682], ["C", 0.0, 0.1667, 0.0682], ["Si", 0.1667, 0.5, 0.1094], ["Si", 0.3333, 0.8333, 0.1094], ["Si", 0.1667, 1.0, 0.1094], ["Si", 0.3333, 0.3333, 0.1094], ["Si", 0.5, 0.6667, 0.1094], ["Si", 0.5, 0.1667, 0.1094], ["Si", 0.6667, 0.5, 0.1094], ["Si", 0.8333, 0.8333, 0.1094], ["Si", 0.6667, 1.0, 0.1094], ["Si", 0.8333, 0.3333, 0.1094], ["Si", 0.0, 0.6667, 0.1094], ["Si", 0.0, 0.1667, 0.1094], ["C", 0.1667, 0.6667, 0.1231], ["C", 0.3333, 0.0, 0.1231], ["C", 0.1667, 0.1667, 0.1231], ["C", 0.3333, 0.5, 0.1231], ["C", 0.5, 0.8333, 0.1231], ["C", 0.5, 0.3333, 0.1231], ["C", 0.6667, 0.6667, 0.1231], ["C", 0.8333, 0.0, 0.1231], ["C", 0.6667, 0.1667, 0.1231], ["C", 0.8333, 0.5, 0.1231], ["C", 0.0, 0.8333, 0.1231], ["C", 0.0, 0.3333, 0.1231], ["Si", 0.1667, 0.6667, 0.1641], ["Si", 0.3333, 0.0, 0.1641], ["Si", 0.1667, 0.1667, 0.1641], ["Si", 0.3333, 0.5, 0.1641], ["Si", 0.5, 0.8333, 0.1641], ["Si", 0.5, 0.3333, 0.1641], ["Si", 0.6667, 0.6667, 0.1641], ["Si", 0.8333, 0.0, 0.1641], ["Si", 0.6667, 0.1667, 0.1641], ["Si", 0.8333, 0.5, 0.1641], ["Si", 0.0, 0.8333, 0.1641], ["Si", 0.0, 0.3333, 0.1641], ["C", 1.0, 0.5, 0.1776], ["C", 0.1667, 0.8333, 0.1776], ["C", 0.0, 0.0, 0.1776], ["C", 0.1667, 0.3333, 0.1776], ["C", 0.3333, 0.6667, 0.1776], ["C", 0.3333, 0.1667, 0.1776], ["C", 0.5, 0.5, 0.1776], ["C", 0.6667, 0.8333, 0.1776], ["C", 0.5, 1.0, 0.1776], ["C", 0.6667, 0.3333, 0.1776], ["C", 0.8333, 0.6667, 0.1776], ["C", 0.8333, 0.1667, 0.1776], ["Si", 1.0, 0.5, 0.2187], ["Si", 0.1667, 0.8333, 0.2187], ["Si", 0.0, 0.0, 0.2187], ["Si", 0.1667, 0.3333, 0.2187], ["Si", 0.3333, 0.6667, 0.2187], ["Si", 0.3333, 0.1667, 0.2187], ["Si", 0.5, 0.5, 0.2187], ["Si", 0.6667, 0.8333, 0.2187], ["Si", 0.5, 1.0, 0.2187], ["Si", 0.6667, 0.3333, 0.2187], ["Si", 0.8333, 0.6667, 0.2187], ["Si", 0.8333, 0.1667, 0.2187], ["C", 0.1667, 0.6667, 0.2324], ["C", 0.3333, 0.0, 0.2324], ["C", 0.1667, 0.1667, 0.2324], ["C", 0.3333, 0.5, 0.2324], ["C", 0.5, 0.8333, 0.2324], ["C", 0.5, 0.3333, 0.2324], ["C", 0.6667, 0.6667, 0.2324], ["C", 0.8333, 0.0, 0.2324], ["C", 0.6667, 0.1667, 0.2324], ["C", 0.8333, 0.5, 0.2324], ["C", 0.0, 0.8333, 0.2324], ["C", 0.0, 0.3333, 0.2324], ["H", 0.1667, 0.6667, 0.2557], ["H", 0.3333, 0.0, 0.2557], ["H", 0.1667, 0.1667, 0.2557], ["H", 0.3333, 0.5, 0.2557], ["H", 0.5, 0.8333, 0.2557], ["H", 0.5, 0.3333, 0.2557], ["H", 0.6667, 0.6667, 0.2557], ["H", 0.8333, 0.0, 0.2557], ["H", 0.6667, 0.1667, 0.2557], ["H", 0.8333, 0.5, 0.2557], ["H", 0.0, 0.8333, 0.2557], ["H", 0.0, 0.3333, 0.2557], ["O", 0.1223, 0.325, 0.9095], ["O", 0.1752, 0.2632, 0.7121], ["O", 0.5151, 0.3287, 0.8018], ["Hf", 0.4205, 0.7764, 0.8674], ["Hf", 0.7121, 0.3786, 0.8222], ["Hf", 0.9852, 0.3481, 0.9379], ["O", 0.565, 0.2163, 0.8517], ["O", 0.66, 0.5206, 0.846], ["Hf", 0.5976, 0.6581, 0.7065], ["O", 0.7747, 0.4277, 0.6827], ["O", 0.9669, 0.7854, 0.9092], ["O", 0.5362, 0.9225, 0.8971], ["Hf", 0.2853, 0.799, 0.7288], ["Hf", 0.065, 0.5987, 0.8654], ["O", 0.1197, 0.1187, 0.7679], ["O", 0.3376, 0.6569, 0.9639], ["O", 0.4236, 0.6782, 0.8083], ["Hf", 0.5121, 0.7308, 0.7675], ["O", 0.0305, 0.9446, 0.7141], ["O", 0.334, 0.1655, 0.9639], ["O", 0.8877, 0.8989, 0.8672], ["O", 0.8116, 0.1343, 0.8565], ["O", 0.5238, 0.4999, 0.6312], ["O", 0.6576, 0.8393, 0.962], ["Hf", 0.2106, 0.542, 0.8037], ["O", 0.3528, 0.8578, 0.6855], ["O", 0.951, 0.7087, 0.8509], ["Hf", 0.0609, 0.7074, 0.9362], ["Hf", 0.818, 0.2948, 0.657], ["Hf", 0.6772, 0.0594, 0.7157], ["O", 0.568, 0.697, 0.8595], ["O", 0.0099, 0.0031, 0.6299], ["O", 0.8074, 0.5372, 0.7929], ["O", 0.1608, 0.3273, 0.6304], ["O", 0.1619, 0.3563, 0.9642], ["O", 0.8512, 0.1955, 0.9649], ["Hf", 0.8371, 0.8486, 0.9385], ["Hf", 0.5868, 0.46, 0.7653], ["Hf", 0.4808, 0.7974, 0.6582], ["O", 0.8213, 0.146, 0.6307], ["O", 0.6697, 0.3641, 0.9647], ["O", 0.9859, 0.9839, 0.9662], ["Hf", 0.9157, 0.7262, 0.7249], ["O", 0.4444, 0.2811, 0.7416], ["Hf", 0.8772, 0.9578, 0.7654], ["O", 0.4866, 0.4961, 0.963], ["O", 0.5466, 0.217, 0.9157], ["O", 0.2816, 0.8377, 0.9245], ["O", 0.8581, 0.6792, 0.9631], ["O", 0.731, 0.7934, 0.7389], ["O", 0.1108, 0.1453, 0.8534], ["O", 0.8567, 0.0974, 0.7402], ["O", 0.2212, 0.5663, 0.85], ["Nd", 0.3105, 0.3605, 0.6658], ["O", 0.6814, 0.1888, 0.8028], ["O", 0.144, 0.9543, 0.8208], ["O", 0.868, 0.4189, 0.8523], ["Hf", 0.1231, 0.1947, 0.809], ["O", 0.6561, 0.8291, 0.632], ["O", 0.0727, 0.3421, 0.788], ["O", 0.6114, 0.6248, 0.7913], ["O", 0.491, 0.9792, 0.6316], ["O", 0.6778, 0.2253, 0.7348], ["Nd", 0.4114, 0.0644, 0.8164], ["O", 0.4795, 0.5548, 0.7429], ["Hf", 0.4653, 0.8272, 0.9354], ["Nd", 0.8919, 0.9766, 0.6688], ["Hf", 0.3192, 0.4636, 0.9303], ["Hf", 0.7056, 0.5294, 0.6548], ["O", 0.7495, 0.4792, 0.8984], ["O", 0.6802, 0.9082, 0.7847], ["O", 0.4204, 0.6227, 0.6844], ["O", 0.8759, 0.0137, 0.9155], ["O", 0.3393, 0.6611, 0.6304], ["Hf", 0.0955, 0.9366, 0.8659], ["Nd", 0.035, 0.331, 0.7337], ["O", 0.2967, 0.396, 0.8177], ["O", 0.8781, 0.211, 0.6904], ["O", 0.2315, 0.8119, 0.8648], ["O", 0.5973, 0.1397, 0.681], ["Hf", 0.6076, 0.4427, 0.9314], ["O", 0.7938, 0.7095, 0.6859], ["O", 0.103, 0.6494, 0.8088], ["O", 0.1621, 0.8526, 0.9675], ["O", 0.8508, 0.249, 0.9057], ["O", 0.7265, 0.527, 0.7327], ["O", 0.4855, 0.9934, 0.963], ["O", 0.0519, 0.5525, 0.9082], ["O", 0.3787, 0.6463, 0.9078], ["Hf", 0.3534, 0.0593, 0.9304], ["O", 0.512, 0.9302, 0.8346], ["O", 0.3533, 0.1467, 0.6914], ["O", 0.0069, 0.5199, 0.9642], ["O", 0.1928, 0.8688, 0.6332], ["O", 0.2792, 0.9613, 0.7457], ["Hf", 0.5827, 0.2952, 0.7072], ["O", 0.4242, 0.3861, 0.911], ["Hf", 0.9605, 0.1433, 0.8833], ["Hf", 0.2285, 0.1146, 0.73], ["Hf", 0.9812, 0.7319, 0.8058], ["O", 0.6774, 0.665, 0.9166], ["O", 0.9676, 0.4586, 0.6325], ["Hf", 0.7036, 0.2776, 0.8853], ["O", 0.6737, 0.342, 0.6308], ["O", 0.9127, 0.0494, 0.8068], ["O", 0.2262, 0.0476, 0.8986], ["O", 0.9519, 0.8086, 0.7678], ["O", 0.846, 0.6768, 0.6289], ["O", 0.2799, 0.6467, 0.7607], ["O", 0.5082, 0.8801, 0.7378], ["Hf", 0.76, 0.6825, 0.8764], ["Hf", 0.7184, 0.0426, 0.8197], ["O", 0.0669, 0.672, 0.7225], ["Hf", 0.3564, 0.0186, 0.6573], ["Hf", 0.5016, 0.5455, 0.8276], ["O", 0.653, 0.8812, 0.6889], ["O", 0.5462, 0.4581, 0.6875], ["O", 0.3491, 0.1729, 0.6316]]}, "structure_after_r2scan": {"lattice_angstrom": [[9.228, 5.328, 0.0], [-9.228, 5.328, 0.0], [0.0, 0.0, 46.043]], "sites_fractional": [["Si", 0.995, 0.4903, 0.5971], ["Si", 0.1694, 0.8348, 0.5971], ["Si", 0.0035, 0.9989, 0.5953], ["Si", 0.1658, 0.3299, 0.5958], ["Si", 0.3315, 0.661, 0.5948], ["Si", 0.3352, 0.1661, 0.5953], ["Si", 0.504, 0.4988, 0.5952], ["Si", 0.6663, 0.8301, 0.5959], ["Si", 0.4989, 0.9938, 0.5947], ["Si", 0.6667, 0.3316, 0.594], ["Si", 0.8385, 0.6687, 0.5936], ["Si", 0.8328, 0.1586, 0.5944], ["C", 0.1631, 0.6625, 0.5837], ["C", 0.3351, 0.9989, 0.5818], ["C", 0.169, 0.1655, 0.5817], ["C", 0.3349, 0.4967, 0.5819], ["C", 0.4998, 0.8294, 0.5814], ["C", 0.5007, 0.3316, 0.5814], ["C", 0.6685, 0.6661, 0.5816], ["C", 0.8335, 0.9945, 0.5815], ["C", 0.6661, 0.1631, 0.582], ["C", 0.8341, 0.498, 0.5814], ["C", 0.0049, 0.8338, 0.5815], ["C", 0.9989, 0.3287, 0.5817], ["Si", 0.1651, 0.6657, 0.5415], ["Si", 0.3333, 0.9997, 0.5407], ["Si", 0.1671, 0.1665, 0.5408], ["Si", 0.3337, 0.4992, 0.5408], ["Si", 0.5002, 0.8327, 0.5405], ["Si", 0.4998, 0.333, 0.5404], ["Si", 0.6666, 0.6668, 0.5406], ["Si", 0.8333, 0.9987, 0.5406], ["Si", 0.6663, 0.166, 0.5406], ["Si", 0.8338, 0.4996, 0.5405], ["Si", 0.0015, 0.8337, 0.5407], ["Si", 0.9999, 0.3327, 0.5408], ["C", 0.1667, 0.5, 0.527], ["C", 0.3333, 0.8333, 0.527], ["C", 0.1667, 1.0, 0.527], ["C", 0.3333, 0.3333, 0.527], ["C", 0.5, 0.6667, 0.527], ["C", 0.5, 0.1667, 0.527], ["C", 0.6667, 0.5, 0.527], ["C", 0.8333, 0.8333, 0.527], ["C", 0.6667, 1.0, 0.527], ["C", 0.8333, 0.3333, 0.527], ["C", 0.0, 0.6667, 0.527], ["C", 0.0, 0.1667, 0.527], ["Si", 0.1667, 0.5, 0.4858], ["Si", 0.3333, 0.8333, 0.4858], ["Si", 0.1667, 1.0, 0.4858], ["Si", 0.3333, 0.3333, 0.4858], ["Si", 0.5, 0.6667, 0.4858], ["Si", 0.5, 0.1667, 0.4858], ["Si", 0.6667, 0.5, 0.4858], ["Si", 0.8333, 0.8333, 0.4858], ["Si", 0.6667, 1.0, 0.4858], ["Si", 0.8333, 0.3333, 0.4858], ["Si", 0.0, 0.6667, 0.4858], ["Si", 0.0, 0.1667, 0.4858], ["C", 0.1667, 0.6667, 0.4721], ["C", 0.3333, 0.0, 0.4721], ["C", 0.1667, 0.1667, 0.4721], ["C", 0.3333, 0.5, 0.4721], ["C", 0.5, 0.8333, 0.4721], ["C", 0.5, 0.3333, 0.4721], ["C", 0.6667, 0.6667, 0.4721], ["C", 0.8333, 0.0, 0.4721], ["C", 0.6667, 0.1667, 0.4721], ["C", 0.8333, 0.5, 0.4721], ["C", 0.0, 0.8333, 0.4721], ["C", 0.0, 0.3333, 0.4721], ["Si", 0.1667, 0.6667, 0.4311], ["Si", 0.3333, 0.0, 0.4311], ["Si", 0.1667, 0.1667, 0.4311], ["Si", 0.3333, 0.5, 0.4311], ["Si", 0.5, 0.8333, 0.4311], ["Si", 0.5, 0.3333, 0.4311], ["Si", 0.6667, 0.6667, 0.4311], ["Si", 0.8333, 0.0, 0.4311], ["Si", 0.6667, 0.1667, 0.4311], ["Si", 0.8333, 0.5, 0.4311], ["Si", 0.0, 0.8333, 0.4311], ["Si", 0.0, 0.3333, 0.4311], ["C", 1.0, 0.5, 0.4176], ["C", 0.1667, 0.8333, 0.4176], ["C", 0.0, 0.0, 0.4176], ["C", 0.1667, 0.3333, 0.4176], ["C", 0.3333, 0.6667, 0.4176], ["C", 0.3333, 0.1667, 0.4176], ["C", 0.5, 0.5, 0.4176], ["C", 0.6667, 0.8333, 0.4176], ["C", 0.5, 1.0, 0.4176], ["C", 0.6667, 0.3333, 0.4176], ["C", 0.8333, 0.6667, 0.4176], ["C", 0.8333, 0.1667, 0.4176], ["Si", 1.0, 0.5, 0.3765], ["Si", 0.1667, 0.8333, 0.3765], ["Si", 0.0, 0.0, 0.3765], ["Si", 0.1667, 0.3333, 0.3765], ["Si", 0.3333, 0.6667, 0.3765], ["Si", 0.3333, 0.1667, 0.3765], ["Si", 0.5, 0.5, 0.3765], ["Si", 0.6667, 0.8333, 0.3765], ["Si", 0.5, 1.0, 0.3765], ["Si", 0.6667, 0.3333, 0.3765], ["Si", 0.8333, 0.6667, 0.3765], ["Si", 0.8333, 0.1667, 0.3765], ["C", 0.1667, 0.6667, 0.3628], ["C", 0.3333, 0.0, 0.3628], ["C", 0.1667, 0.1667, 0.3628], ["C", 0.3333, 0.5, 0.3628], ["C", 0.5, 0.8333, 0.3628], ["C", 0.5, 0.3333, 0.3628], ["C", 0.6667, 0.6667, 0.3628], ["C", 0.8333, 0.0, 0.3628], ["C", 0.6667, 0.1667, 0.3628], ["C", 0.8333, 0.5, 0.3628], ["C", 0.0, 0.8333, 0.3628], ["C", 0.0, 0.3333, 0.3628], ["H", 0.1667, 0.6667, 0.3395], ["H", 0.3333, 0.0, 0.3395], ["H", 0.1667, 0.1667, 0.3395], ["H", 0.3333, 0.5, 0.3395], ["H", 0.5, 0.8333, 0.3395], ["H", 0.5, 0.3333, 0.3395], ["H", 0.6667, 0.6667, 0.3395], ["H", 0.8333, 0.0, 0.3395], ["H", 0.6667, 0.1667, 0.3395], ["H", 0.8333, 0.5, 0.3395], ["H", 0.0, 0.8333, 0.3395], ["H", 0.0, 0.3333, 0.3395], ["Si", 0.0019, 0.5103, 0.0013], ["Si", 0.1679, 0.8434, 0.0012], ["Si", 0.9965, 0.001, 0.9999], ["Si", 0.1644, 0.3383, 0.0009], ["Si", 0.3333, 0.6664, 0.0003], ["Si", 0.3334, 0.1708, 0.9996], ["Si", 0.4979, 0.5011, 0.9996], ["Si", 0.6655, 0.8386, 0.9985], ["Si", 0.4973, 0.003, 0.9992], ["Si", 0.667, 0.3401, 0.9993], ["Si", 0.8386, 0.6728, 0.9988], ["Si", 0.8343, 0.173, 0.0002], ["C", 0.1697, 0.6739, 0.0135], ["C", 0.3351, 0.0061, 0.014], ["C", 0.1648, 0.1697, 0.0126], ["C", 0.3334, 0.5016, 0.0141], ["C", 0.4995, 0.8363, 0.0128], ["C", 0.4998, 0.3369, 0.0135], ["C", 0.6678, 0.6707, 0.0114], ["C", 0.8311, 0.0037, 0.0132], ["C", 0.6651, 0.1704, 0.0124], ["C", 0.834, 0.5054, 0.0135], ["C", 0.9995, 0.8371, 0.0144], ["C", 0.9999, 0.3407, 0.0142], ["Si", 0.1674, 0.6679, 0.0548], ["Si", 0.3339, 0.0013, 0.0548], ["Si", 0.1663, 0.1669, 0.0543], ["Si", 0.3335, 0.5, 0.0549], ["Si", 0.5002, 0.834, 0.0543], ["Si", 0.4998, 0.3337, 0.0545], ["Si", 0.6672, 0.6675, 0.0538], ["Si", 0.8324, 0.0001, 0.0544], ["Si", 0.6659, 0.167, 0.0541], ["Si", 0.8333, 0.501, 0.0546], ["Si", 0.9995, 0.8336, 0.0549], ["Si", 0.9999, 0.3347, 0.055], ["C", 0.1667, 0.5, 0.0682], ["C", 0.3333, 0.8333, 0.0682], ["C", 0.1667, 1.0, 0.0682], ["C", 0.3333, 0.3333, 0.0682], ["C", 0.5, 0.6667, 0.0682], ["C", 0.5, 0.1667, 0.0682], ["C", 0.6667, 0.5, 0.0682], ["C", 0.8333, 0.8333, 0.0682], ["C", 0.6667, 1.0, 0.0682], ["C", 0.8333, 0.3333, 0.0682], ["C", 0.0, 0.6667, 0.0682], ["C", 0.0, 0.1667, 0.0682], ["Si", 0.1667, 0.5, 0.1094], ["Si", 0.3333, 0.8333, 0.1094], ["Si", 0.1667, 1.0, 0.1094], ["Si", 0.3333, 0.3333, 0.1094], ["Si", 0.5, 0.6667, 0.1094], ["Si", 0.5, 0.1667, 0.1094], ["Si", 0.6667, 0.5, 0.1094], ["Si", 0.8333, 0.8333, 0.1094], ["Si", 0.6667, 1.0, 0.1094], ["Si", 0.8333, 0.3333, 0.1094], ["Si", 0.0, 0.6667, 0.1094], ["Si", 0.0, 0.1667, 0.1094], ["C", 0.1667, 0.6667, 0.1231], ["C", 0.3333, 0.0, 0.1231], ["C", 0.1667, 0.1667, 0.1231], ["C", 0.3333, 0.5, 0.1231], ["C", 0.5, 0.8333, 0.1231], ["C", 0.5, 0.3333, 0.1231], ["C", 0.6667, 0.6667, 0.1231], ["C", 0.8333, 0.0, 0.1231], ["C", 0.6667, 0.1667, 0.1231], ["C", 0.8333, 0.5, 0.1231], ["C", 0.0, 0.8333, 0.1231], ["C", 0.0, 0.3333, 0.1231], ["Si", 0.1667, 0.6667, 0.1641], ["Si", 0.3333, 0.0, 0.1641], ["Si", 0.1667, 0.1667, 0.1641], ["Si", 0.3333, 0.5, 0.1641], ["Si", 0.5, 0.8333, 0.1641], ["Si", 0.5, 0.3333, 0.1641], ["Si", 0.6667, 0.6667, 0.1641], ["Si", 0.8333, 0.0, 0.1641], ["Si", 0.6667, 0.1667, 0.1641], ["Si", 0.8333, 0.5, 0.1641], ["Si", 0.0, 0.8333, 0.1641], ["Si", 0.0, 0.3333, 0.1641], ["C", 1.0, 0.5, 0.1776], ["C", 0.1667, 0.8333, 0.1776], ["C", 0.0, 0.0, 0.1776], ["C", 0.1667, 0.3333, 0.1776], ["C", 0.3333, 0.6667, 0.1776], ["C", 0.3333, 0.1667, 0.1776], ["C", 0.5, 0.5, 0.1776], ["C", 0.6667, 0.8333, 0.1776], ["C", 0.5, 1.0, 0.1776], ["C", 0.6667, 0.3333, 0.1776], ["C", 0.8333, 0.6667, 0.1776], ["C", 0.8333, 0.1667, 0.1776], ["Si", 1.0, 0.5, 0.2187], ["Si", 0.1667, 0.8333, 0.2187], ["Si", 0.0, 0.0, 0.2187], ["Si", 0.1667, 0.3333, 0.2187], ["Si", 0.3333, 0.6667, 0.2187], ["Si", 0.3333, 0.1667, 0.2187], ["Si", 0.5, 0.5, 0.2187], ["Si", 0.6667, 0.8333, 0.2187], ["Si", 0.5, 1.0, 0.2187], ["Si", 0.6667, 0.3333, 0.2187], ["Si", 0.8333, 0.6667, 0.2187], ["Si", 0.8333, 0.1667, 0.2187], ["C", 0.1667, 0.6667, 0.2324], ["C", 0.3333, 0.0, 0.2324], ["C", 0.1667, 0.1667, 0.2324], ["C", 0.3333, 0.5, 0.2324], ["C", 0.5, 0.8333, 0.2324], ["C", 0.5, 0.3333, 0.2324], ["C", 0.6667, 0.6667, 0.2324], ["C", 0.8333, 0.0, 0.2324], ["C", 0.6667, 0.1667, 0.2324], ["C", 0.8333, 0.5, 0.2324], ["C", 0.0, 0.8333, 0.2324], ["C", 0.0, 0.3333, 0.2324], ["H", 0.1667, 0.6667, 0.2557], ["H", 0.3333, 0.0, 0.2557], ["H", 0.1667, 0.1667, 0.2557], ["H", 0.3333, 0.5, 0.2557], ["H", 0.5, 0.8333, 0.2557], ["H", 0.5, 0.3333, 0.2557], ["H", 0.6667, 0.6667, 0.2557], ["H", 0.8333, 0.0, 0.2557], ["H", 0.6667, 0.1667, 0.2557], ["H", 0.8333, 0.5, 0.2557], ["H", 0.0, 0.8333, 0.2557], ["H", 0.0, 0.3333, 0.2557], ["O", 0.1172, 0.3349, 0.9117], ["O", 0.171, 0.2575, 0.7102], ["O", 0.4965, 0.3233, 0.803], ["Hf", 0.4336, 0.7477, 0.8699], ["Hf", 0.6822, 0.3335, 0.8201], ["Hf", 0.9823, 0.3557, 0.9405], ["O", 0.5427, 0.1956, 0.8528], ["O", 0.6864, 0.5264, 0.8378], ["Hf", 0.5945, 0.6511, 0.7066], ["O", 0.7715, 0.4193, 0.6824], ["O", 0.956, 0.7777, 0.9082], ["O", 0.5551, 0.8988, 0.8985], ["Hf", 0.2835, 0.7927, 0.7284], ["Hf", 0.0594, 0.5883, 0.8617], ["O", 0.1224, 0.0993, 0.7688], ["O", 0.3375, 0.6525, 0.9646], ["O", 0.4086, 0.6417, 0.8085], ["Hf", 0.5105, 0.7225, 0.7685], ["O", 0.0135, 0.9397, 0.7176], ["O", 0.3363, 0.1697, 0.9641], ["O", 0.8303, 0.8519, 0.8593], ["O", 0.7937, 0.1404, 0.8594], ["O", 0.5223, 0.4958, 0.6311], ["O", 0.6596, 0.8404, 0.9615], ["Hf", 0.1869, 0.5218, 0.8012], ["O", 0.3498, 0.8499, 0.6849], ["O", 0.9653, 0.7183, 0.852], ["Hf", 0.063, 0.7088, 0.9342], ["Hf", 0.8149, 0.2898, 0.6557], ["Hf", 0.6718, 0.0515, 0.7157], ["O", 0.5313, 0.6227, 0.8612], ["O", 0.0083, 0.0013, 0.6304], ["O", 0.7791, 0.4757, 0.787], ["O", 0.1645, 0.3292, 0.6308], ["O", 0.1564, 0.3543, 0.9652], ["O", 0.8508, 0.1925, 0.9652], ["Hf", 0.8345, 0.8422, 0.9366], ["Hf", 0.5794, 0.4452, 0.7634], ["Hf", 0.4753, 0.7887, 0.6582], ["O", 0.8185, 0.1413, 0.63], ["O", 0.672, 0.3617, 0.9643], ["O", 0.9752, 0.9817, 0.9649], ["Hf", 0.9109, 0.7199, 0.7254], ["O", 0.4381, 0.2714, 0.7404], ["Hf", 0.8815, 0.9548, 0.7643], ["O", 0.4851, 0.4915, 0.9636], ["O", 0.5366, 0.1988, 0.9154], ["O", 0.2841, 0.8328, 0.9229], ["O", 0.8573, 0.6841, 0.9624], ["O", 0.7299, 0.7862, 0.7393], ["O", 0.0784, 0.14, 0.8566], ["O", 0.8496, 0.0908, 0.7403], ["O", 0.1598, 0.4943, 0.8461], ["Nd", 0.3121, 0.3471, 0.6654], ["O", 0.6475, 0.1404, 0.8045], ["O", 0.173, 0.9973, 0.8298], ["O", 0.8471, 0.4088, 0.8501], ["Hf", 0.138, 0.1531, 0.8119], ["O", 0.6567, 0.8293, 0.6322], ["O", 0.0608, 0.3583, 0.7775], ["O", 0.6117, 0.6109, 0.7903], ["O", 0.4895, 0.9771, 0.6312], ["O", 0.6746, 0.2213, 0.7338], ["Nd", 0.3916, 0.9996, 0.826], ["O", 0.4737, 0.549, 0.7427], ["Hf", 0.4647, 0.8223, 0.9366], ["Nd", 0.8764, 0.9694, 0.6677], ["Hf", 0.3168, 0.457, 0.9328], ["Hf", 0.7044, 0.5253, 0.6545], ["O", 0.7264, 0.4596, 0.8961], ["O", 0.6865, 0.8928, 0.7867], ["O", 0.418, 0.6108, 0.6831], ["O", 0.9189, 0.0043, 0.9066], ["O", 0.336, 0.6598, 0.6299], ["Hf", 0.0488, 0.9392, 0.8704], ["Nd", 0.0219, 0.3284, 0.7298], ["O", 0.271, 0.3649, 0.8138], ["O", 0.8654, 0.1913, 0.6885], ["O", 0.2632, 0.7791, 0.8598], ["O", 0.5877, 0.1294, 0.6805], ["Hf", 0.5969, 0.4291, 0.9312], ["O", 0.793, 0.7073, 0.6859], ["O", 0.0724, 0.6307, 0.8092], ["O", 0.1665, 0.8584, 0.966], ["O", 0.8405, 0.2493, 0.9098], ["O", 0.7197, 0.5237, 0.7314], ["O", 0.482, 0.989, 0.9632], ["O", 0.0413, 0.5529, 0.9064], ["O", 0.3713, 0.6336, 0.9098], ["Hf", 0.3423, 0.0506, 0.9314], ["O", 0.5335, 0.896, 0.838], ["O", 0.3439, 0.1421, 0.6898], ["O", 0.0102, 0.5301, 0.9645], ["O", 0.1905, 0.8621, 0.6326], ["O", 0.2772, 0.9575, 0.7419], ["Hf", 0.5769, 0.2852, 0.7056], ["O", 0.4081, 0.3661, 0.9129], ["Hf", 0.9609, 0.1761, 0.8853], ["Hf", 0.2225, 0.111, 0.7293], ["Hf", 0.9091, 0.663, 0.8068], ["O", 0.6697, 0.652, 0.9168], ["O", 0.9654, 0.4557, 0.6324], ["Hf", 0.6941, 0.2613, 0.8846], ["O", 0.672, 0.3379, 0.6305], ["O", 0.9264, 0.0605, 0.8059], ["O", 0.2103, 0.0256, 0.8998], ["O", 0.9351, 0.7825, 0.7719], ["O", 0.8439, 0.6732, 0.629], ["O", 0.284, 0.6613, 0.7626], ["O", 0.5097, 0.8733, 0.7383], ["Hf", 0.738, 0.6521, 0.8744], ["Hf", 0.7288, 0.027, 0.8218], ["O", 0.0633, 0.6671, 0.722], ["Hf", 0.352, 0.0108, 0.6567], ["Hf", 0.4831, 0.5057, 0.8237], ["O", 0.6462, 0.8717, 0.6892], ["O", 0.5444, 0.451, 0.687], ["O", 0.3473, 0.1696, 0.6315]]}, "definitions": "The barrier for holes is the channel's valence edge less the insulator's, and that for electrons is the insulator's conduction edge less the channel's. By our own rule, the glass's valence edge passes over one filled level for every 20 anions, which in oxides usually puts it 0.2 to 0.7 eV under the highest, and with nitrogen can put it further. Its conduction edge passes over up to as many empty levels that are spread over fewer than ten atoms.", "run_times": ["r²SCAN and HSE06 on the channel's crystal in our DFT code (8 atoms): 8 s on 16 vCPUs (Intel Xeon).", "melt, quench and vibrations of the glass with PET-MAD, 6 runs (106 atoms): 1,720 to 1,969 s each on 4 vCPUs (AMD EPYC).", "r²SCAN relaxation of the glass in our DFT code, 6 runs (106 atoms): 198 to 349 s each on 16 vCPUs (AMD EPYC, Intel Xeon).", "levels of the glass in our DFT code, once with HSE06 and twice with dielectric-dependent PBE0, 6 runs (106 atoms): 651 to 879 s each on 16 vCPUs (AMD EPYC, Intel Xeon).", "melt and quench of the insulator on the channel with PET-MAD, 10 runs (286 atoms): 740 to 1,681 s each on 16 vCPUs (AMD EPYC, Intel Xeon).", "r²SCAN relaxation of the stack in our DFT code, 10 runs (382 atoms): 349 to 724 s each on 16 vCPUs (AMD EPYC, Intel Xeon)."]}